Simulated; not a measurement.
{"formula": "Gd3ScO6", "space_group": "R-3", "property": "thermal expansion", "method": {"name": "the quasi-harmonic approximation to first order (Grüneisen's relation), by finite displacements in r²SCAN", "program": "The DFT code for the forces and stresses, with our own scripts for the phonons and their sums", "known_error": "In our test of r²SCAN on 31 insulators without moments, mostly simple and all bonded in three dimensions, the mean coefficient near 300 K was typically 9% from the measured one, and nine in ten were within 20%, while the seven whose axes were compared, all uniaxial, were typically 1 × 10⁻⁶/K off along an axis and 4 at worst, which a crystal that expands more may exceed."}, "notes": ["The phonons are frozen waves at one special wavevector, in a supercell of 40 atoms, with the crystal pulled and pushed by up to 0.8%.", "The modes and the stiffness are kept as at 0 K, so above 300 K a real crystal's coefficient usually rises further than these do.", "The full quasi-harmonic approximation, which lets the crystal soften as it swells and here, as a simplification, takes each frequency as a straight line in the strain, tends to overshoot in insulators.", "The listed modes are at the volume of 0 K, and their Grüneisen parameters are for pressure from all sides. A single mode's is less sure than a group's, above all at a low frequency.", "Left out are defects, melting and other changes of phase, and any anharmonicity beyond the modes' shift with strain.", "The spins are held in their order of 0 K at every temperature, so the change of volume as that order is lost, as in Invar, is left out too, as is their heat capacity.", "Heat's excitation of an ion's low-lying d or f levels isn't calculated, so where such levels are unequally filled the axes can be far off.", "A mean coefficient is over the directions, and at one temperature unless a range is named. The bulk moduli are Reuss's bound. Those at 0 and 300 K are the static lattice's at those temperatures' volumes, so they have only the softening that comes from swelling. The modes are grouped by frequency, and their Grüneisen parameters are weighted by heat capacity. Those, the thermal pressures and any compliances are at the volume of 0 K with zero-point motion, and the mean coefficient is the thermal pressure over three times the modulus there.", "Wavevectors q are in the reciprocal axes of the conventional cell.", "The remaining notes are on the crystal's structure and ground state.", "The gap in r²SCAN is typically 20 to 30% too narrow, by our tests.", "r²SCAN can choose the wrong magnetic order, or give one to a crystal that really has none."], "values": {"mean_linear_expansion_at_300_K_1e-6_per_K": 6.8, "expansion_by_axis_at_300_K_1e-6_per_K": {"a": 7.4, "b": 7.4, "c": 5.4}, "thermal_pressure_by_axis_at_300_K_MPa_per_K": {"a": 3.2, "b": 3.2, "c": 2.7}, "compliances_at_0_K_per_TPa": {"S11 + S12": 4.88, "S13": -2.93, "S33": 8.79}, "mean_linear_expansion_by_temperature_1e-6_per_K": {"100 K": 2.4, "200 K": 5.4, "300 K": 6.8, "400 K": 7.4, "500 K": 7.8, "700 K": 8.1, "1000 K": 8.3, "1300 K": 8.3}, "mean_linear_expansion_from_300_to_1000_K_1e-6_per_K": 7.9, "fully_quasi_harmonic_expansion_at_300_K_1e-6_per_K": 7.0, "mean_gruneisen_parameter_at_300_K": 1.29, "mean_frequency_by_third_of_the_modes_cm-1": {"lowest": 134, "middle": 305, "highest": 478}, "gruneisen_parameter_by_third_of_the_modes": {"lowest": 0.9, "middle": 1.6, "highest": 1.4}, "part_of_mean_expansion_by_third_of_the_modes_1e-6_per_K": {"lowest": 1.9, "middle": 2.8, "highest": 2.0}, "thermal_pressure_at_300_K_MPa_per_K": 3.0, "zero_point_swelling_percent_of_volume": 0.6, "volume_at_300_K_Å3_per_atom": 14.81, "density_at_300_K_g_per_cm3": 6.87, "static_bulk_modulus_GPa": 150, "bulk_modulus_at_0_K_GPa": 146, "bulk_modulus_at_300_K_GPa": 145, "heat_capacity_at_constant_pressure_at_300_K_J_per_K_mol_atoms": 20.6, "specific_heat_at_300_K_J_per_g_K": 0.336, "calculated_wavevectors": [{"at": "q = (1/2, 0, 1/2)", "modes_as_cm-1_and_gruneisen_parameter": [[61, -0.4], [67, -0.4], [70, 0.1], [80, 0.6], [104, 0.8], [109, 0.8], [111, 0.6], [117, 0.9], [125, 1.0], [127, 1.3], [130, 1.4], [133, 1.3], [137, 0.7], [141, 1.2], [160, 1.4], [160, 1.3], [185, 1.32], [188, 1.87], [229, 1.89], [243, 1.49], [246, 1.04], [254, 1.42], [258, 1.9], [259, 1.61], [265, 1.42], [272, 1.16], [274, 1.74], [294, 1.78], [302, 1.57], [304, 1.82], [311, 2.6], [314, 1.32], [324, 1.46], [330, 2.03], [334, 1.11], [342, 1.72], [348, 1.63], [354, 1.74], [359, 1.61], [363, 1.16], [366, 1.37], [378, 1.7], [384, 0.95], [390, 1.73], [411, 1.63], [413, 1.61], [429, 1.61], [433, 1.32], [444, 1.47], [450, 1.65], [457, 1.67], [464, 1.71], [521, 1.1], [531, 1.22], [551, 1.24], [552, 1.23], [576, 1.2], [578, 1.3], [607, 1.31], [622, 1.25]]}]}, "structure": {"cell": {"a": 9.583, "c": 11.069}, "sites": [["Gd", "18f", 0.0408, 0.2669, 0.2057], ["Sc", "3a", 0, 0, 0], ["Sc", "3b", 0, 0, 0.5], ["O", "18f", 0.0277, 0.1845, 0.8814], ["O", "18f", 0.0281, 0.2074, 0.404]], "relaxed_in": "r²SCAN", "starting_structure": "a guess, made by putting other elements into another crystal's structure, and relaxing or resizing it with learned potentials"}, "ground_state": {"method": "r²SCAN", "program": "dft", "energy_above_hull_meV_per_atom": 0, "magnetic_order": "antiferromagnetic"}, "notes_on_the_results": {"notes": ["As a check, another set that samples the zone more coarsely (one special wavevector, in a supercell of 40 atoms) gives a mean coefficient of 6.7 × 10⁻⁶/K and a mean Grüneisen parameter of 1.27, both at 300 K. Along an axis the two sets' coefficients differ by up to 0.4 × 10⁻⁶/K. Both sets were chosen by the learned potential PET-OMat, which gives 8.5 × 10⁻⁶/K for the mean coefficient at 300 K, on a structure that the potential relaxed and DFT didn't.", "In the coarser set of wavevectors, the Grüneisen parameters of the groups of modes differ by up to 0.10, and their mean frequencies by up to 2%.", "Modes with a negative Grüneisen parameter cancel 1% of what the rest adds to the mean coefficient. In the coarser set that share is 2%.", "In DFT the crystal has no imaginary mode at the wavevectors that were calculated for these numbers, near the volume that zero-point motion gives it. It is stable throughout the zone in the learned potential PET-OMat, on a structure that the potential relaxed and DFT didn't.", "A separate calculation of its harmonic spectrum, by frozen waves, found no imaginary mode at its own wavevectors."]}, "run_times": {"this_property": ["The learned potential PET-OMat, relaxation, and quasi-harmonic phonons in supercells (20-atom unit cell): 3.3 min on 4 vCPUs (AMD EPYC).", "r²SCAN single point, 188 runs (spin-polarised): from 10 s (20 atoms, 81 k-points) to 2.5 min (40 atoms, 3×3×3 k-mesh) on 16 vCPUs, summing to 2.9 h.", "Together these used 46 vCPU-hours."]}}